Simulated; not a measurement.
{"formula": "ZnMoN2", "space_group": "P6_3/mmc", "property": "relaxed structure and formation energy", "method": {"name": "r²SCAN", "program": "dft", "known_error": "On compounds other than oxides and halides in our tests, it missed measured formation enthalpies by 0.06 eV per atom and volumes by 1.6% on average. Its competing phases and elements may have used any of our builds. Put on one zero, their energies agreed within 0.13 meV per atom in nine of ten, but about one magnetic run in fifty ended in another state."}, "notes": ["A learned potential took the relaxation's first steps, and DFT finished it. No distortion of lower symmetry was looked for, except any that an order of spins or orbitals brings, so the crystal may be unstable against one.", "The hull is built from a list of measured and predicted phases of these elements, in the same method. Most of those were relaxed by a learned potential and then loosely by DFT, which in a few left the potential's cell as it was.", "In our tests the cohesive energies of 22 transition metals missed by 0.4 eV per atom on average, and a compound carries its elements' errors in proportion.", "The formation energy is relative to hcp Zn, bcc Mo and N₂ molecules."], "caution": "Some of these results are doubtful; see the notes after them.", "values": {"formation_energy_eV_per_atom": -0.416, "energy_above_hull_meV_per_atom": 22, "cohesive_energy_eV_per_atom": 4.59, "band_gap_eV": 0.48, "gap_is_direct": false, "least_direct_gap_eV": 1.73, "density_g_per_cm3": 8.05, "volume_Å3_per_atom": 9.77, "magnetic_order": "none", "dimensions_of_bonding": 3, "is_polar": false, "nearest_neighbours_Å": {"Mo–N": 2.12, "Zn–N": 2.17}, "neighbours": {"Zn": "6 N at 2.17 Å [ZnN₆ octahedron, angles 84 to 96°]", "Mo": "6 N at 2.12 Å and 6 Mo at 2.90 Å [MoN₆ trigonal prism]", "N": "3 Mo at 2.12 Å and 3 Zn at 2.17 Å"}, "shortest_distances_of_other_pairs_Å": {"Zn–Zn": 2.9, "Zn–Mo": 3.16}, "lowest_mixture_of_other_formulas": [{"formula": "Zn3MoN4", "space_group": "Pmn2_1", "share_of_atoms": 0.571, "formation_energy_eV_per_atom": -0.358, "structure_is_from": "the Materials Project"}, {"formula": "Mo5N6", "space_group": "P6_3/mcm", "share_of_atoms": 0.393, "formation_energy_eV_per_atom": -0.595, "structure_is_by_analogy": true}, {"formula": "Zn", "share_of_atoms": 0.036}], "energy_above_that_mixture_meV_per_atom": 22}, "structure": {"cell": {"a": 2.905, "c": 10.694}, "sites": [["Zn", "2a", 0, 0, 0], ["Mo", "2c", "1/3", "2/3", 0.25], ["N", "4f", "1/3", "2/3", 0.6294]], "relaxed_in": "r²SCAN", "before_relaxation": {"source": "a calculated one from the Open Quantum Materials Database", "space_group": "P6_3/mmc", "cell": {"a": 2.917, "c": 10.794}, "sites": [["Zn", "2a", 0, 0, 0], ["Mo", "2c", "1/3", "2/3", 0.25], ["N", "4f", "1/3", "2/3", 0.6302]]}}, "notes_on_the_results": {"notes": ["With a gap as narrow as this crystal's, r²SCAN can put the wrong valley lowest, as it does in Ge.", "Through its 6 N, Zn shares edges with 6 Zn and 6 Mo, and corners with 6 Mo. Through its 6 N, Mo shares edges with 6 Zn and 6 Mo, and corners with 6 Zn.", "Another structure of this formula, one from the Materials Project in space group P6_3mc, lies 15 meV per atom below the crystal. That structure has a formation energy of −0.431 eV per atom and 10.5 Å³ per atom, and is listed with 8 atoms in its primitive cell. On its own mesh of k-points, that structure's gap is 0.1 eV in r²SCAN (a full calculation, which looks between those k-points, may find it up to 1 eV narrower, or closed).", "The relaxed crystal is itself among the listed phases, one built by analogy with a form of MgMoN₂.", "No moments survive from a start with parallel spins.", "The band gap is indirect, from Γ to a point near k = (0.15, 0.15, 0). The least direct gap lies at a point near k = (0.09, 0.08, 0). Here k is in the reciprocal axes of the conventional cell.", "In r²SCAN, a gap as narrow as this crystal's is often half the real one, or less."]}, "run_times": {"relaxation_and_ground_state": ["The learned potential PET-MAD, first guess at the structure, which DFT may not use (8 atoms): 15 s on 4 vCPUs (AMD EPYC).", "r²SCAN single point, 3 runs (8 atoms): from 7 s (784 k-points) to 9 s (192 k-points, spin-polarised) on 4 vCPUs (AMD EPYC), summing to 23 s.", "r²SCAN relaxation (8 atoms, 300 k-points, 6 steps): 12 s on 4 vCPUs (AMD EPYC).", "r²SCAN single point with band energies, 3 runs (8 atoms, 363 k-points): from 5 s (bands at 14 k-points) to 10 s (bands at 126 k-points) on 4 vCPUs (AMD EPYC), summing to 21 s.", "Together these used 4.7 vCPU-minutes."]}}